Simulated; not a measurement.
{"formula": "In4GeSe4", "space_group": "Pa-3", "property": "Bader charges", "method": {"name": "r²SCAN+rVV10, with Bader's analysis of the density", "program": "our DFT code", "known_error": "In our tests on over 100 crystals, our DFT code's and VASP's mean charges of an element differed by 0.01 e in the median, and by about 0.3 e at most, in perchlorates, where our DFT code's match a calculation with all the electrons."}, "notes": ["Sites are numbered by element in the order of the structure's list, and are given only where an element's atoms differ by 0.05 e or more.", "A Bader charge is not an oxidation state: in a salt it's usually smaller, and in an alloy it also counts how the atoms share the space.", "Our own script averages the atoms' charges, and gives any maximum of the density on a bond between two like atoms of a non-metal or metalloid to those atoms.", "The remaining notes are on the crystal's structure and ground state.", "The gap in r²SCAN+rVV10 is typically 20 to 30% too narrow, by our tests."], "structure": {"cell": {"a": 12.564}, "sites": [["In", "8c", 0.2207, 0.2207, 0.2207], ["In", "24d", 0.0403, 0.5604, 0.7216], ["Ge", "8c", 0.0997, 0.0997, 0.0997], ["Se", "8c", 0.4252, 0.4252, 0.4252], ["Se", "24d", 0.073, 0.7389, 0.1692]], "relaxed_in": "r²SCAN+rVV10", "starting_structure": "a calculated one from the Materials Project"}, "values": {"mean_charges_e": {"In": 0.92, "Ge": -0.4, "Se": -0.82}, "charges_of_unlike_sites_e": {"Se1": -0.75, "Se2": -0.84}, "mean_basin_volumes_Å3": {"In": 21.9, "Ge": 28.0, "Se": 33.1}}, "ground_state": {"method": "r²SCAN+rVV10", "program": "our DFT code", "energy_above_hull_meV_per_atom": 6, "magnetic_order": "none"}, "run_times": {"this_property": ["Our DFT code, r²SCAN+rVV10 single point with Bader charges (72 atoms, 3×3×3 k-mesh): 92 s on 16 vCPUs (AMD EPYC)."]}}